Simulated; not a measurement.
{"formula": "KPN2", "space_group": "I-42d", "property": "Bader charges", "method": {"name": "r²SCAN, with Bader's analysis of the density", "program": "our DFT code", "known_error": "In our tests on over 100 crystals, our DFT code's and VASP's mean charges of an element differed by 0.01 e in the median, and by about 0.3 e at most, in perchlorates, where our DFT code's match a calculation with all the electrons."}, "notes": ["A Bader charge is not an oxidation state: in a salt it's usually smaller, and in an alloy it also counts how the atoms share the space.", "Our own script averages the atoms' charges, and gives any maximum of the density on a bond between two like atoms of a non-metal or metalloid to those atoms.", "The remaining notes are on the crystal's structure and ground state.", "The gap in r²SCAN is typically 20 to 30% too narrow, by our tests."], "structure": {"cell": {"a": 5.229, "c": 7.239}, "sites": [["K", "4a", 0, 0, 0], ["P", "4b", 0, 0, 0.5], ["N", "8d", 0.43, 0.25, 0.125]], "relaxed_in": "r²SCAN", "starting_structure": "a calculated one, made by putting other elements into a structure from the Materials Project or the Crystallography Open Database and relaxing it with the learned potential PET-OMat"}, "values": {"mean_charges_e": {"K": 0.81, "P": 3.65, "N": -2.23}, "mean_basin_volumes_Å3": {"K": 16.2, "P": 3.3, "N": 15.0}}, "ground_state": {"method": "r²SCAN", "program": "our DFT code", "energy_above_hull_meV_per_atom": 0, "magnetic_order": "none"}, "run_times": {"this_property": ["Our DFT code, r²SCAN single point with Bader charges (8 atoms, 7×7×7 k-mesh): 8 s on 4 vCPUs (AMD EPYC)."]}}